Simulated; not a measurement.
{"formula": "Li4NH", "space_group": "I4_1/a", "property": "phonon spectrum", "method": {"name": "harmonic phonons by finite displacements in r²SCAN", "program": "The DFT code for the forces and phonopy 4.13 for the interpolation, with our own scripts for the force constants and sums", "known_error": "In our tests of r²SCAN on insulators without moments, the highest optical frequency at Γ, without any longitudinal shift, was typically 1.3% from the measured one (91 crystals) and the entropy at 298 K 1.2% (62), with nine in ten within about 6 and 4%, but one soft polar mode was 30% too low."}, "notes": ["The force constants are from frozen waves at 10 distinct wavevectors, on a superlattice that is at least 13 Å across.", "The LO–TO splitting is from Born charges and ε∞ found by perturbation theory with r²SCAN.", "The optical frequencies at Γ are without the shift of the longitudinal modes.", "The sums over the modes are given whether or not the crystal survives to each temperature, and leave out anharmonicity and thermal expansion.", "An instability between the calculated wavevectors could be missed, as could a weak one to a uniform strain.", "The Debye temperature is that of a Debye spectrum with the same mean frequency, and can lie far from the usual one, which rests on the sound waves.", "The dispersion's lines are in the reciprocal axes of the conventional cell, and run from Γ up to the wave that doubles the primitive cell. At ζ = 0 the longitudinal modes have their shift for that direction.", "Wavevectors q are in the reciprocal axes of the conventional cell.", "The remaining notes are on the crystal's structure and ground state.", "The gap in r²SCAN is typically 20 to 30% too narrow, by our tests."], "values": {"has_imaginary_modes": false, "highest_frequency_cm-1": 984, "optical_frequencies_at_gamma_cm-1": [173, 207, 207, 226, 269, 274, 274, 286, 325, 410, 410, 416, 416, 458, 463, 480, 480, 482, 498, 498, 553, 556, 579, 579, 579, 609, 616, 711, 814, 860, 860, 904, 904], "highest_longitudinal_frequency_at_gamma_cm-1": 977, "frequencies_at_zone_boundary_cm-1": {"q = (1/2, 0, 1/2)": [86, 164, 167, 203, 207, 257, 268, 279, 280, 317, 333, 353, 353, 374, 386, 422, 440, 452, 463, 475, 512, 519, 522, 540, 546, 547, 563, 591, 606, 610, 735, 777, 864, 904, 912, 983], "q = (0, 0, 1)": [97, 97, 181, 181, 223, 223, 225, 225, 288, 288, 325, 325, 386, 386, 406, 406, 416, 416, 482, 482, 515, 515, 543, 543, 571, 571, 578, 578, 631, 631, 839, 839, 855, 855, 908, 908], "q = (1/2, 1/2, 0)": [156, 156, 211, 211, 238, 238, 283, 283, 308, 308, 336, 336, 366, 366, 420, 420, 432, 432, 471, 471, 499, 499, 522, 522, 535, 535, 578, 578, 596, 596, 746, 746, 891, 891, 900, 900]}, "dispersion_cm-1": {"(ζ, 0, 0)": {"ζ = 0": [0, 0, 0, 173, 207, 225, 237, 269, 274, 274, 286, 325, 410, 410, 415, 428, 458, 463, 480, 480, 482, 498, 553, 556, 579, 579, 579, 580, 609, 616, 711, 814, 860, 904, 904, 977], "ζ = 1/2": [86, 140, 161, 200, 226, 247, 267, 285, 296, 308, 326, 354, 360, 384, 410, 411, 431, 443, 460, 468, 512, 516, 523, 544, 547, 559, 566, 584, 604, 610, 735, 777, 864, 903, 912, 983], "ζ = 1": [97, 97, 181, 181, 223, 223, 225, 225, 288, 288, 325, 325, 386, 386, 406, 406, 416, 416, 482, 482, 515, 515, 543, 543, 571, 571, 578, 578, 631, 631, 839, 839, 855, 855, 908, 908]}, "(ζ, ζ, 0)": {"ζ = 0": [0, 0, 0, 173, 207, 225, 237, 269, 274, 274, 286, 325, 410, 410, 415, 428, 458, 463, 480, 480, 482, 498, 553, 556, 579, 579, 579, 580, 609, 616, 711, 814, 860, 904, 904, 977], "ζ = 1/4": [116, 120, 155, 169, 219, 228, 267, 281, 284, 290, 339, 346, 371, 390, 404, 433, 441, 451, 465, 484, 490, 511, 514, 549, 553, 554, 568, 595, 596, 611, 720, 786, 876, 900, 906, 954], "ζ = 1/2": [156, 156, 211, 211, 238, 238, 283, 283, 308, 308, 336, 336, 366, 366, 420, 420, 432, 432, 471, 471, 499, 499, 522, 522, 535, 535, 578, 578, 596, 596, 746, 746, 891, 891, 900, 900]}, "(0, 0, ζ)": {"ζ = 0": [0, 0, 0, 173, 207, 207, 225, 274, 274, 274, 286, 325, 410, 410, 415, 415, 463, 480, 480, 482, 498, 498, 548, 553, 556, 579, 579, 579, 609, 616, 814, 860, 860, 865, 904, 904], "ζ = 1/2": [84, 84, 171, 174, 174, 200, 226, 264, 264, 278, 289, 348, 389, 389, 420, 420, 434, 455, 480, 480, 525, 525, 526, 532, 561, 575, 575, 602, 611, 623, 822, 858, 858, 858, 906, 906], "ζ = 1": [97, 97, 181, 181, 223, 223, 225, 225, 288, 288, 325, 325, 386, 386, 406, 406, 416, 416, 482, 482, 515, 515, 543, 543, 571, 571, 578, 578, 631, 631, 839, 839, 855, 855, 908, 908]}}, "density_of_states": {"bin_width_cm-1": 50, "percent_of_modes": [0, 1, 3, 7, 7, 8, 6, 8, 9, 8, 11, 11, 4, 0, 2, 3, 1, 5, 4, 2]}, "mean_frequency_cm-1": 471, "mean_frequency_by_element_cm-1": {"Li": 402, "N": 409, "H": 812}, "debye_temperature_of_the_mean_frequency_K": 904, "widest_gap_cm-1": 79, "branch_groups": [{"branches": 30, "range_cm-1": [0, 632], "kinetic_energy_percent": {"Li": 78, "N": 20}}, {"branches": 6, "range_cm-1": [711, 984], "kinetic_energy_percent": {"H": 89}}], "zero_point_energy_meV_per_atom": 87.7, "vibrational_free_energy_meV_per_atom": {"50 K": 88, "100 K": 87, "200 K": 83, "298 K": 72, "600 K": 9, "1000 K": -127}, "vibrational_entropy_J_per_K_mol_atoms": {"50 K": 0.3, "100 K": 1.9, "200 K": 7.2, "298 K": 12.8, "600 K": 26.6, "1000 K": 38.4}, "isochoric_heat_capacity_J_per_K_mol_atoms": {"50 K": 0.9, "100 K": 4.2, "200 K": 11.6, "298 K": 16.5, "600 K": 22.1, "1000 K": 23.8}, "isochoric_specific_heat_at_298_K_J_per_g_K": 2.31, "mean_on_site_force_constant_N_per_m": {"Li": 77, "N": 156, "H": 41}, "rms_displacement_along_one_axis_at_298_K_Å": {"Li": 0.133, "N": 0.099, "H": 0.175}, "rms_displacement_along_one_axis_at_0_K_Å": {"Li": 0.088, "N": 0.061, "H": 0.151}, "rms_displacement_by_axis_at_298_K_Å": {"Li": {"c": 0.123, "perpendicular to c": 0.137}, "N": {"c": 0.083, "perpendicular to c": 0.106}, "H": {"c": 0.191, "perpendicular to c": 0.166}}}, "measured": ["Measured: highest zone-centre phonon 775 cm⁻¹ (powder, Raman spectroscopy)."], "structure": {"origin_choice": 2, "cell": {"a": 4.831, "c": 9.832}, "sites": [["Li", "16f", 0.1922, 0.0441, 0.2824], ["N", "4a", 0, 0.25, 0.125], ["H", "4b", 0, 0.25, 0.625]], "relaxed_in": "r²SCAN", "starting_structure": "a measured one from the Crystallography Open Database"}, "ground_state": {"method": "r²SCAN", "program": "dft", "energy_above_hull_meV_per_atom": 0, "magnetic_order": "none"}, "notes_on_the_results": {"notes": ["The zone's boundary is listed only where a wave doubles the cell. The softest mode there has 75% of its kinetic energy on Li and 23% on N, and moves the atoms mostly perpendicular to c. Li moves furthest."]}, "run_times": {"this_property": ["r²SCAN single point (12 atoms, 256 k-points): 8 s on 4 vCPUs (AMD EPYC).", "r²SCAN single point, 97 runs: from 6 s (12 atoms, 256 k-points) to 28 s (48 atoms, 64 k-points) on 16 vCPUs (AMD EPYC), summing to 25 min.", "r²SCAN DFPT permittivity and Born charges with their ground state (12 atoms, 128 k-points, further k-points of its own for the field's response): 6 s on 16 vCPUs (AMD EPYC).", "phonopy, phonon spectrum and thermal properties from given force constants (12 atoms): 8 s on 4 vCPUs (AMD EPYC).", "phonopy, phonon density of states from given force constants (12 atoms): 5 s on 4 vCPUs (AMD EPYC).", "phonopy, phonon dispersion from given force constants (12 atoms): 2 s on 4 vCPUs (AMD EPYC).", "Together these used 6.6 vCPU-hours."]}}